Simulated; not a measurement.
{"formula": "CrO2", "space_group": "P4_2/mnm", "property": "each d shell's own U and V, and the gap and moments with them", "method": {"name": "linear response for U and V, starting from the crystal as relaxed in r²SCAN+U (U = 1 eV on Cr)", "program": "dft", "settings": {"element": "Cr"}, "run_in": "PBEsol+U+V", "in_general": "U, the repulsion within a d shell, and V, that with the ligands' p shells, come from their occupations' response to shifted levels, self-consistently in PBEsol, on the ground state's structure and magnetic order. A U belongs to its functional and orbitals, here the 2+ ions'. Gaps missed measured ones by 0.7 eV on average. A 3d oxide's valence top can be falsely O p, as in LiCoO₂. The DFT code calculates the states, their responses and each U and V. Our own scripts take means, gaps and orbitals' shares from its outputs, and the middle of any V that it gives only as a range."}, "caution": "Some of these results are doubtful; see the notes after them.", "values": {"mean_U_by_linear_response_in_eV": null, "mean_V_to_the_ligands_by_linear_response_in_eV": null, "band_gap_by_PBEsol+U+V_in_eV": null, "largest_moment_of_an_atom_by_PBEsol+U+V_in_μB": null, "d_share_of_the_valence-band_top_by_PBEsol+U+V_in_%": null}, "structure": {"cell": {"a": 4.41, "c": 2.925}, "sites": [["Cr", "2a", 0, 0, 0], ["O", "4f", 0.3025, 0.3025, 0]], "relaxed_in": "r²SCAN+U (U = 1 eV on Cr)", "starting_structure": "a measured one from the Crystallography Open Database"}, "notes_on_the_results": {"notes": ["Linear response in the DFT code, in PBEsol, gives this crystal no U. With a first guess of U, 6.3 eV on Cr, the lowest state that was found in this cell has moments, and a gap of under 0.3 eV or none. In our tests the response of a magnetic metal seldom gave a sound U."], "on_the_method": {"caveats": ["In our tests the response of a magnetic metal seldom gave a sound U."]}}, "run_times": {"this_calculation": ["PBEsol+U+V ground-state search (6 atoms, 64 k-points, spin-polarised): 18 s on 4 vCPUs (AMD EPYC)."]}}